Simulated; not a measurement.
{"formula": "Cs3KAg2H6", "space_group": "P-3m1", "property": "band gap", "method": {"name": "HSE06, without phonons or spin–orbit coupling, but for the values that name the coupling", "program": "dft", "known_error": "In our tests on 80 compounds of Cu or Ag, HSE06 missed the measured gap by 0.35 eV on average, and was usually too narrow."}, "structure": {"cell": {"a": 6.695, "c": 7.516}, "sites": [["Cs", "1a", 0, 0, 0], ["Cs", "2d", "1/3", "2/3", 0.2759], ["K", "1b", 0, 0, 0.5], ["Ag", "2d", "1/3", "2/3", 0.7287], ["H", "6i", 0.1809, 0.8191, 0.7227]], "relaxed_in": "r²SCAN+rVV10", "starting_structure": "a calculated one from the Alexandria database"}, "values": {"band_gap_eV": 3.09, "gap_type": "indirect", "valence_top_at": "K", "conduction_bottom_at": "A", "least_direct_gap_eV": 3.43, "least_direct_gap_at": "L", "band_gap_with_spin_orbit_eV": 3.08}, "ground_state": {"method": "r²SCAN+rVV10", "program": "dft", "energy_above_hull_meV_per_atom": 21, "band_gap_eV": 2.35, "magnetic_order": "none"}, "notes_on_the_results": {"notes": ["The gap with spin–orbit coupling is HSE06's, less the 0.01 eV that the coupling takes from the gap in r²SCAN on this structure."]}, "run_times": {"this_property": ["HSE06 single point with band energies (12 atoms, 36 k-points, bands at 4 k-points): 28 s on 16 vCPUs (Intel Xeon).", "r²SCAN single point, 2 runs (12 atoms): 7 s (36 k-points) and 19 s (144 k-points) on 4 vCPUs (Intel Xeon).", "r²SCAN single point with band energies, 2 runs (12 atoms, 36 k-points): 9 s (bands at 30 k-points) and 12 s (bands at 40 k-points) on 4 vCPUs (Intel Xeon).", "r²SCAN+SOC single point with band energies (12 atoms, 36 k-points, with a search for the band edges over many further k-points): 4 s on 16 vCPUs (AMD EPYC).", "Together these used 12 vCPU-minutes.", "Of these, the runs added for a study of the band edges with spin–orbit coupling (methods run: r²SCAN, r²SCAN+SOC) used 4.2 vCPU-minutes.", "A calculation may also rest on runs that weren't added for it."]}}